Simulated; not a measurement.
{"formula": "ScAlB4", "space_group": "Cmmm", "property": "electric field gradients and quadrupole couplings", "method": {"name": "r²SCAN", "program": "dft", "known_error": "In our tests on 74 crystals, 83 quadrupole couplings of various elements lay typically 10% from the measured ones, and within 25% four times in five, though small ones can be far off."}, "notes": ["The gradients are for atoms at rest. Vzz is the tensor's principal value of largest size. A coupling is the size of eQVzz/h, for the isotope's tabulated quadrupole moment Q (Stone, IAEA, INDC(NDS)-0833, 2021). A site's number counts its element's sites in the structure's order."], "caution": "Some of these results are doubtful; see the notes after them.", "structure": {"cell": {"a": 7.198, "b": 9.147, "c": 3.405}, "sites": [["Sc", "4i", 0, 0.2003, 0], ["Al", "4g", 0.3187, 0, 0], ["B", "4h", 0.1195, 0, 0.5], ["B", "4j", 0, 0.4053, 0.5], ["B", "8q", 0.224, 0.3395, 0.5]], "relaxed_in": "r²SCAN", "starting_structure": "a calculated one, made by putting other elements into a structure from the Materials Project or the Crystallography Open Database and relaxing it with the learned potential PET-OMat"}, "values": {"sites": {"Sc": {"Vzz_1e21_V_per_m2": -0.7, "asymmetry": 0.14, "isotope": "45Sc", "quadrupole_coupling_size_MHz": 3.74, "highest_NQR_line_MHz": 0.8}, "Al": {"Vzz_1e21_V_per_m2": 0.32, "asymmetry": 0.14, "Vzz_axis": "along c", "isotope": "27Al", "quadrupole_coupling_size_MHz": 1.14, "highest_NQR_line_MHz": 0.341}, "B1": {"Vzz_1e21_V_per_m2": -0.9, "asymmetry": 0.64, "isotope": "11B", "quadrupole_coupling_size_MHz": 0.882, "highest_NQR_line_MHz": 0.47}, "B2": {"Vzz_1e21_V_per_m2": 1.31, "asymmetry": 0.08, "isotope": "11B", "quadrupole_coupling_size_MHz": 1.29, "highest_NQR_line_MHz": 0.643}, "B3": {"Vzz_1e21_V_per_m2": -1.2, "asymmetry": 0.91, "isotope": "11B", "quadrupole_coupling_size_MHz": 1.18, "highest_NQR_line_MHz": 0.667}}}, "ground_state": {"method": "r²SCAN", "program": "dft", "energy_above_hull_meV_per_atom": 5, "magnetic_order": "none"}, "notes_on_the_results": {"notes": ["By Löwdin's projections, Al's p orbital along the axis of Vzz holds 0.47 electrons, and the two across it 0.58 each on average. These counts move charge from anions to cations, so they compare only between sites with like neighbours, and to about 0.03 electron. In our tests an imbalance of under 0.2 electron followed the gradient poorly.", "At Sc, B1, B2 and B3, a coarser mesh of k-points may change the gradient by up to a quarter, or by 0.04 × 10²¹ V/m² where it is small.", "Where the asymmetry is near 1, Vzz's sign and axis say little."]}, "run_times": {"this_property": ["r²SCAN single point with electric field gradients (12 atoms, 1,620 k-points): 7 s on 16 vCPUs (AMD EPYC).", "r²SCAN single point with electric field gradients (12 atoms, 784 k-points): 12 s on 4 vCPUs (AMD EPYC).", "r²SCAN single point (12 atoms, 784 k-points): 18 s on 4 vCPUs (AMD EPYC).", "Together these used 3.9 vCPU-minutes."]}}